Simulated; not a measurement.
{"formula": "ZrSnS3", "space_group": "Pnma", "property": "point defect", "of": {"defect": "Sn vacancy"}, "method": {"name": "HSE06 supercell at one k-point, with the atoms held where r²SCAN+rVV10 left them after a search in PBEsol, and corrected for its size", "program": "VASP 6.6.1, with our DFT code for the band gap and the permittivities, and pydefect 0.10.1 for the correction"}, "notes": ["Charges from +2 to −2 were calculated, in a supercell of 60 atoms whose images lie 10.0 Å apart. There, at one mean-value k-point, away from Γ, VASP relaxed 28 defect structures with PBEsol, and then, with r²SCAN+rVV10, the best at each charge that the defect held. A relaxation stops, often at its first step in the second functional, once it is predicted to gain under 4 meV more in the first or 8 meV in the second, and that gain is counted. One that runs out of steps may have up to 50 meV left. The size correction (after Kumagai and Oba) uses a static permittivity of 16 to 31 by axis.", "VASP then ran HSE06 on four of the defect's structures and on the perfect cell, with the atoms held. Those are the states that were stable in r²SCAN or might become so, and the hybrid hasn't tested any other charge. The valence-band top is the perfect cell's highest level, moved by r²SCAN's step from its k-point to the true top, and the gap of 1.5 eV is HSE06's by our DFT code. These values leave out spin–orbit coupling, which hardly changes the ground state's gap.", "At a charge of 0 or above, the vacancy's holes can bond the anions around it in many ways. So further starting structures brought those anions together, or moved one towards the empty site. The most promising new structures, if any, were also relaxed in r²SCAN+rVV10, and count where it finds them clearly lower. A still lower one isn't ruled out.", "Only the nearest neighbours are listed, so longer bonds may be left out.", "The remaining notes are on the crystal's structure and ground state.", "The gap in r²SCAN+rVV10 is typically 20 to 30% too narrow, by our tests."], "caution": "Some of these results are doubtful; see the notes after them.", "values": {"host_band_gap_eV": 1.52, "stable_charges": null, "transition_levels": [{"charges": "+2/0", "above_valence_band_eV": null, "below_conduction_band_eV": null}, {"charges": "0/-2", "above_valence_band_eV": 0.63, "below_conduction_band_eV": 0.9}]}, "structure": {"cell": {"a": 9.303, "b": 3.728, "c": 13.83}, "sites": [["Zr", "4c", 0.1622, 0.25, 0.0484], ["Sn", "4c", 0.0445, 0.25, 0.6715], ["S", "4c", 0.0113, 0.25, 0.8921], ["S", "4c", 0.1702, 0.25, 0.4928], ["S", "4c", 0.2719, 0.25, 0.2167]], "relaxed_in": "r²SCAN+rVV10", "starting_structure": "a measured one from the Crystallography Open Database"}, "ground_state": {"method": "r²SCAN+rVV10", "program": "our DFT code", "energy_above_hull_meV_per_atom": 0, "magnetic_order": "none"}, "notes_on_the_results": {"notes": ["As the Fermi level rises through the gap, the defect's charge seems to go from +2 to 0, then −2. (+2/0) isn't settled: at a charge of +1, its electron might trap itself in so polar a crystal, and no distortion that would trap it was calculated. Whatever that state's energy, the charges +2 and 0 cross 0.27 eV above the valence-band top and 1.25 eV below the conduction-band bottom. The charge of 0 may not be stable at all, since the state at a charge of +1 may lie lower. (0/−2) lies 0.63 eV above the valence-band top and 0.90 eV below the conduction-band bottom. It takes more than one electron at once (negative U), and there the charge −1 lies 0.43 eV higher.", "Counting from the valence-band top, the study from r²SCAN+rVV10's energies, in the same gap, has (+2/0) unsettled at 0.20 eV; (0/−2) at 0.48 eV.", "At a charge of −2, its 4 nearest S (at first 2.60 to 3.07 Å away) move by up to 0.2 Å outwards. At a charge of 0, one S atom nearby moves 1.1 Å towards the site, and then has 1 S at 2.09 Å, while one other S atom moves 0.6 Å towards the site. At a charge of +2, one S atom nearby moves 2.4 Å, into the empty site, and then has 2 S at 2.09 Å."], "on_the_method": {"known_error": "This sort of defect wasn't checked systematically, but donors' levels deeper than 0.1 eV were 0.3 eV from measured ones on average, and anion vacancies' 0.5 eV."}}, "run_times": {"this_property": ["Our DFT code, r²SCAN single point, 2 runs (20 atoms): 8 s (20 k-points) and 48 s (84 k-points) on 4 vCPUs.", "Our DFT code, r²SCAN single point with band energies (20 atoms, 20 k-points, bands at 93 k-points): 15 s on 16 vCPUs (AMD EPYC).", "Our DFT code, r²SCAN single point with band energies (20 atoms, 20 k-points, bands at 14 k-points): 28 s on 4 vCPUs (Intel Xeon).", "Our DFT code, HSE06 single point with band energies (20 atoms, 32 k-points, bands at 3 k-points): 2.9 min on 32 vCPUs (AMD EPYC).", "Our DFT code, r²SCAN single point with band energies (20 atoms, 48 k-points, bands at 4 k-points): 16 s on 4 vCPUs (AMD EPYC).", "Our DFT code, r²SCAN DFPT Γ-point phonons, permittivity and Born charges with their ground state (20 atoms, 60 k-points, further k-points of its own for the field's response): 2.4 min on 16 vCPUs (AMD EPYC).", "pydefect, finite-size charge corrections, 28 runs: 2 to 4 s each on 4 vCPUs (AMD EPYC), summing to 67 s.", "Its runs, timed or not, include those on the perfect crystal, and the semilocal search for the defect's structures."]}}